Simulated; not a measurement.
{"formula": "Ba4GaTaO8", "space_group": "Cmmm", "property": "electronic permittivity and Born charges", "method": {"name": "HSE06 perturbation theory, with the ions held, on the structure from r²SCAN", "program": "dft", "known_error": "In our tests of HSE06 on 19 crystals without moments, the electronic permittivity was typically 2% from the measured one, and at worst 35% too low."}, "notes": ["The indices and the reflectance, at normal incidence, hold well below the gap and above the vibrations, and the polarisability is by Clausius and Mossotti's relation. A single permittivity is a mean over directions, and the single index and the reflectance follow from the mean electronic permittivity. The principal indices are listed lowest first, and the birefringence is their spread.", "Tensors have x along a and y in the plane of a and b, and a Born tensor is that of the atom at its site's listed position, with a row for each direction of the field. An element's sites are numbered in the structure's order.", "The structure's stability wasn't tested in HSE06.", "The values leave out spin–orbit coupling.", "The remaining notes are on the crystal's structure and ground state.", "In a wide-gap oxide of Ti, V, Nb, Ta, Mo or W, the gap in r²SCAN is typically 0 to 15% below the measured edge of absorption, by our tests."], "structure": {"cell": {"a": 5.76, "b": 13.257, "c": 5.75}, "sites": [["Ba", "4i", 0, 0.3527, 0], ["Ba", "4j", 0, 0.144, 0.5], ["Ga", "2a", 0, 0, 0], ["Ta", "2c", 0.5, 0, 0.5], ["O", "4i", 0, 0.1483, 0], ["O", "4j", 0, 0.348, 0.5], ["O", "8o", 0.2559, 0, 0.2557]], "relaxed_in": "r²SCAN", "starting_structure": "a calculated one, made by putting other elements into a structure from the Materials Project or the Crystallography Open Database and relaxing it with the learned potential PET-OMat"}, "values": {"electronic_permittivity": 3.95, "refractive_index": 1.99, "principal_refractive_indices": [1.981, 1.989, 1.992], "birefringence": 0.011, "reflectance_below_the_gap": 0.109, "electronic_polarisability_Å3_per_formula_unit": 26.0, "electronic_permittivity_tensor": [[3.97, 0, 0], [0, 3.92, 0], [0, 0, 3.95]], "born_charges_e": [{"site": "Ba1", "mean": 2.69, "tensor": [[2.52, 0, 0], [0, 2.81, 0], [0, 0, 2.75]]}, {"site": "Ba2", "mean": 2.73, "tensor": [[2.78, 0, 0], [0, 2.87, 0], [0, 0, 2.54]]}, {"site": "Ga", "mean": 3.76, "tensor": [[4.04, 0, 0], [0, 3.16, 0], [0, 0, 4.08]]}, {"site": "Ta", "mean": 6.16, "tensor": [[6.44, 0, 0], [0, 5.72, 0], [0, 0, 6.33]]}, {"site": "O1", "mean": -2.47, "tensor": [[-2.36, 0, 0], [0, -2.68, 0], [0, 0, -2.36]]}, {"site": "O2", "mean": -2.59, "tensor": [[-1.99, 0, 0], [0, -3.79, 0], [0, 0, -2.01]]}, {"site": "O3", "mean": -2.66, "tensor": [[-3.09, 0, -1.03], [0, -1.83, 0], [-1.02, 0, -3.06]]}]}, "ground_state": {"method": "r²SCAN", "program": "dft", "energy_above_hull_meV_per_atom": 0, "magnetic_order": "none"}, "run_times": {"this_property": ["HSE06 single point (14 atoms, 16 k-points): 10 s on 16 vCPUs (AMD EPYC).", "HSE06 DFPT permittivity and Born charges with their ground state (14 atoms, 16 k-points, further k-points of its own for the field's response): 61 s on 16 vCPUs (AMD EPYC).", "Together these used 19 vCPU-minutes."]}}